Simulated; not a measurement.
{"film": "amorphous In–Ga–Zn oxide (In:Ga:Zn = 2:1:1)", "defect": "an oxygen vacancy", "method": "Plane-wave PAW DFT in VASP 6.6.1, with the potentials In_d, Ga_d_GW, Zn, O and H, at 450 eV, in a periodic amorphous cell of about 72 metal atoms, made self-consistent at the one k-point (¼, ¼, ¼). Each run begins with a rough one in PBEsol, which in a charged cell gives a BRMIX warning, as it starts from neutral atoms. Every run is a single point at a structure that r²SCAN relaxed in our DFT code, in a cell that a learned potential had quenched. A defect's structure is a minimum from a search about one site. It needn't be the lowest there, nor its charge the stable one. The cell has one defect for about 100 O, and a uniform background cancels any charge. Its O are matched to the perfect film's by the least movement, which also names any vacant site, and a distance from the defect is from the nearest of that site and its H. The O K edge is the absorption of X-rays by one O's 1s electron, in the dipole approximation, as the mean of three polarisations. The cell is made self-consistent, without spin, with a whole 1s electron or half of one taken from that O and from the cell, in the meta-GGA r²SCAN or LAK. With that density held, the empty levels are found at four special k-points. A line's energy is its level, plus the cost in total energy of the whole hole in the same functional, plus one constant for each method, which puts crystalline ZnO's highest peak at 537.6 eV, the median of seven published spectra, which span 1.1 eV. Lines are Gaussians, 1 eV wide at half height, and there are no vibrations or excitations of a second electron. Everything is for 528 to 548 eV. The edge is where the cross-section first reaches 0.25 Mb, the mean energy is weighted by it, and a peak is a maximum that stands out by 3% of the highest. An initial-state shift is the depth of r²SCAN's 1s level with no hole, less the mean in the perfect cell. For that, the levels of the half of the atoms that lie furthest from the defect are aligned with the perfect cell's. The O is the hydroxyl's, or at a vacancy the one within 4 Å whose level the vacancy changes most, up or down. It's compared with the O at the same site of the perfect film. A film's spectrum would be the mean over all its O. The initial-state shifts aren't corrected for the charged defect's periodic images or background. In, Ga and Zn count as bonded to O within 2.65, 2.35 and 2.5 Å, and to H within 2.45, 2.2 and 2.25, and H to O within 1.3.", "film's_making": "The film is modelled by 8 cubic, periodic and stoichiometric cells of 171 atoms, with no surface and no hydrogen of their own. A learned potential cooled each from a melt, at 10 K/ps from 1,900 to 700 K, at no pressure. r²SCAN relaxed the cells to zero pressure, though a cube keeps a shear stress of about 1 GPa, and aged them: it put a vacancy (neutral, and +2) or a proton at each O, or a hydride beside each metal atom, relaxed, undid that and relaxed again, and kept any form that was over 0.04 eV lower with no O–O or metal–metal bond. A wider search can still find lower ones. A sputtered or ALD film isn't made so, and its structure may differ.", "known_errors": "At three sites in r²SCAN with a whole hole, a 3×3×3 mesh in place of the four k-points changed the cross-section by 1% on average, and moved the edge and peaks by at most 0.1 eV, though a faint peak can come or go. No larger cell was tried, and no second code has repeated a spectrum.", "lab_check": "Six measured peaks of crystalline β-Ga₂O₃, In₂O₃ and Mg(OH)₂ were compared with our nearest ones. On the scale that we had fixed beforehand, from the highest peaks of ZnO and MgO, r²SCAN's with a whole hole were 1.0 eV off on average, or 30% of the peaks' spacing, which misses our bar of 15%. That matched different peaks of MgO, so after seeing the spectra we set the scale here on ZnO alone. On it the miss is 0.5 eV (15%) with a whole hole in either functional, which is no fresh test. Half a hole does as well on the oxides, but gives no separate first peak in the hydroxide. The heights weren't checked, and we found no measured spectrum of a film like these or of a defect.", "series": "O K edges: oxygen vacancies in amorphous In–Ga–Zn oxide (In:Ga:Zn = 2:1:1)", "cell": {"name": "cell 5, site 170", "atoms_with_no_defect": "In36 Ga18 Zn18 O99", "side_Å": 13.19, "film's_density_g/cm³": 6.1}, "charge": "+2", "metals_about_the_vacant_site_in_the_perfect_film": "InGaZn2", "atoms_within_4_Å_of_the_defect_or_described_below,_by_their_numbers_in_this_cell,_xyz_in_Å": "the vacant site: 0.00 0.00 0.00; Zn 62: -1.36 0.99 -0.87; O 126: -0.67 -1.13 -1.52; O 150: -1.40 1.34 0.99; In 35: 0.37 1.08 2.06; Zn 59: -1.77 -2.11 -0.11; Ga 53: 1.01 -1.72 -1.92; O 111: 2.38 0.24 1.67; O 86: 2.17 1.96 -0.61; O 154: -0.37 2.36 -1.81; O 87: 1.92 -2.46 -0.51; O 127: -3.01 -1.01 0.88; O 122: -0.53 -3.13 0.91; O 107: 1.80 -0.34 -2.83; O 163: -0.19 -0.49 3.36; O 133: -2.97 0.41 -1.85; Ga 50: 2.46 1.26 -2.24; O 149: 0.26 3.50 1.20; In 14: 0.94 3.67 -0.86; In 10: 3.31 -1.82 0.92; In 15: -2.21 -1.27 -3.00; In 27: -0.24 -2.63 2.92; Zn 55: -3.32 1.39 1.70", "about_this_form": ["The film doesn't go back once this defect is undone, so its changes include a lasting rearrangement."], "O": "atom 126", "is": "the most changed O within 4 Å", "neighbours_(and_how_many_O_each_metal_has)": "Ga at 1.83 Å (4 O), Zn at 2.04 Å (4 O), In at 2.13 Å (5 O), Zn at 2.32 Å (4 O)", "from_the_defect_Å": 2.01, "in_the_perfect_film": "Ga at 1.81 Å (4 O), Zn at 1.95 Å (4 O), In at 2.04 Å (5 O)", "moved_from_there_Å": 0.81, "initial-state_shift_in_r²SCAN_eV": 0.79, "of_which_the_change_from_the_perfect_film_eV": 1.07, "absorption_in_the_perfect_film": {"cross-section_in_Mb_at_every_0.5_eV_from_528_eV": {"r²SCAN, whole hole": "0.00 0.00 0.00 0.00 0.01 0.03 0.10 0.21 0.33 0.45 0.58 0.68 0.79 0.80 0.69 0.77 0.90 0.83 0.66 0.63 0.69 0.72 0.75 0.73 0.64 0.59 0.57 0.53 0.53 0.56 0.56 0.49 0.41 0.38 0.38 0.34 0.30 0.29 0.31 0.33 0.35", "r²SCAN, half a hole": "0.00 0.00 0.00 0.00 0.02 0.06 0.13 0.22 0.34 0.46 0.54 0.65 0.75 0.69 0.64 0.72 0.90 1.00 0.90 0.79 0.79 0.83 0.87 0.84 0.79 0.77 0.72 0.71 0.75 0.75 0.67 0.56 0.51 0.52 0.47 0.39 0.36 0.37 0.39 0.41 0.41", "LAK, whole hole": "0.00 0.00 0.00 0.00 0.01 0.04 0.12 0.24 0.34 0.46 0.58 0.67 0.74 0.71 0.65 0.79 0.91 0.80 0.64 0.61 0.68 0.72 0.74 0.70 0.61 0.56 0.55 0.52 0.53 0.55 0.53 0.46 0.39 0.37 0.37 0.32 0.28 0.28 0.30 0.33 0.35"}, "peaks_in_eV_(and_Mb)": {"r²SCAN, whole hole": "534.3 (0.82), 536.1 (0.91), 539.1 (0.75), 542.6 (0.57)", "r²SCAN, half a hole": "534.0 (0.75), 536.5 (1.00), 539.1 (0.87), 542.3 (0.76)", "LAK, whole hole": "534.1 (0.75), 536.0 (0.91), 539.0 (0.74), 542.4 (0.55)"}, "edge_eV": {"r²SCAN, whole hole": 531.66, "r²SCAN, half a hole": 531.64, "LAK, whole hole": 531.54}, "mean_energy_eV": {"r²SCAN, whole hole": 538.79, "r²SCAN, half a hole": 539.16, "LAK, whole hole": 538.74}}, "absorption_with_the_defect": {"cross-section_in_Mb_at_every_0.5_eV_from_528_eV": {"r²SCAN, whole hole": "0.00 0.00 0.00 0.00 0.00 0.00 0.02 0.07 0.17 0.34 0.60 0.88 1.01 1.08 1.19 1.24 1.03 0.78 0.68 0.71 0.69 0.62 0.60 0.61 0.53 0.47 0.44 0.41 0.39 0.38 0.37 0.34 0.31 0.31 0.29 0.28 0.33 0.37 0.37 0.37 0.36", "r²SCAN, half a hole": "0.00 0.00 0.00 0.00 0.00 0.01 0.03 0.09 0.19 0.33 0.51 0.70 0.84 0.96 1.24 1.46 1.27 0.95 0.87 0.92 0.88 0.80 0.82 0.79 0.70 0.65 0.62 0.56 0.52 0.50 0.44 0.40 0.40 0.36 0.33 0.36 0.39 0.41 0.42 0.40 0.37", "LAK, whole hole": "0.00 0.00 0.00 0.00 0.00 0.00 0.03 0.09 0.20 0.38 0.66 0.95 1.05 1.09 1.15 1.10 0.90 0.74 0.67 0.67 0.65 0.60 0.58 0.57 0.50 0.44 0.43 0.41 0.38 0.37 0.37 0.33 0.30 0.31 0.29 0.29 0.34 0.36 0.36 0.36 0.35"}, "peaks_in_eV_(and_Mb)": {"r²SCAN, whole hole": "535.3 (1.25)", "r²SCAN, half a hole": "535.5 (1.46), 537.6 (0.93), 547.0 (0.42)", "LAK, whole hole": "535.1 (1.16)"}, "edge_eV": {"r²SCAN, whole hole": 532.26, "r²SCAN, half a hole": 532.22, "LAK, whole hole": 532.16}, "mean_energy_eV": {"r²SCAN, whole hole": 538.39, "r²SCAN, half a hole": 538.7, "LAK, whole hole": 538.33}}, "change_from_the_perfect_film_eV": {"edge": {"r²SCAN, whole hole": 0.59, "r²SCAN, half a hole": 0.58, "LAK, whole hole": 0.62}, "mean energy": {"r²SCAN, whole hole": -0.4, "r²SCAN, half a hole": -0.46, "LAK, whole hole": -0.41}}, "run_times": ["r²SCAN ground state, with core levels and field gradients, in VASP, 2 runs (170 to 171 atoms): 668 to 950 s each on 16 vCPUs (AMD EPYC, Intel Xeon).", "r²SCAN single point with a core hole, and its absorption at that density, in VASP, 2 runs (170 to 171 atoms): 2,280 to 3,079 s each on 16 vCPUs (Intel Xeon).", "r²SCAN single point with half a core hole, and its absorption at that density, in VASP, 2 runs (170 to 171 atoms): 2,400 to 2,567 s each on 16 vCPUs (AMD EPYC, Intel Xeon).", "LAK single point with a core hole, and its absorption at that density, in VASP, 2 runs (170 to 171 atoms): 1,802 to 3,161 s each on 16 vCPUs (AMD EPYC, Intel Xeon).", "LAK ground state, with core levels and field gradients, in VASP, 2 runs (170 to 171 atoms): 784 to 806 s each on 16 vCPUs (Intel Xeon)."]}